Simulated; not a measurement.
{"formula": "LuVO3", "space_group": "Pnma", "property": "thermal expansion", "method": {"name": "the quasi-harmonic approximation to first order (Grüneisen's relation), by finite displacements in r²SCAN+U", "program": "The DFT code for the forces and stresses, with our own scripts for the phonons and their sums", "known_error": "In our test of r²SCAN on 31 insulators without moments, mostly simple and all bonded in three dimensions, the mean coefficient near 300 K was typically 9% from the measured one, and nine in ten were within 20%, while the seven whose axes were compared, all uniaxial, were typically 1 × 10⁻⁶/K off along an axis and 4 at worst, which a crystal that expands more may exceed."}, "notes": ["The phonons are frozen waves at 4 special wavevectors, in supercells of up to 40 atoms, with the crystal pulled and pushed by up to 0.8%.", "The modes and the stiffness are kept as at 0 K, so above 300 K a real crystal's coefficient usually rises further than these do.", "The full quasi-harmonic approximation, which lets the crystal soften as it swells and here, as a simplification, takes each frequency as a straight line in the strain, tends to overshoot in insulators.", "The listed modes are at the volume of 0 K, and their Grüneisen parameters are for pressure from all sides. A single mode's is less sure than a group's, above all at a low frequency.", "Left out are defects, melting and other changes of phase, and any anharmonicity beyond the modes' shift with strain.", "The spins are held in their order of 0 K at every temperature, so the change of volume as that order is lost, as in Invar, is left out too, as is their heat capacity.", "Heat's excitation of an ion's low-lying d or f levels isn't calculated, so where such levels are unequally filled the axes can be far off.", "A mean coefficient is over the directions, and at one temperature unless a range is named. The bulk moduli are Reuss's bound. Those at 0 and 300 K are the static lattice's at those temperatures' volumes, so they have only the softening that comes from swelling. The modes are grouped by frequency, and their Grüneisen parameters are weighted by heat capacity. Those, the thermal pressures and any compliances are at the volume of 0 K with zero-point motion, and the mean coefficient is the thermal pressure over three times the modulus there.", "Wavevectors q are in the reciprocal axes of the conventional cell.", "The remaining notes are on the crystal's structure and ground state.", "In our tests on oxides, the gap in r²SCAN with a U missed measured ones by 0.5 eV on average, and was about as often too wide as too narrow.", "r²SCAN+U can choose the wrong magnetic order, or give one to a crystal that really has none."], "values": {"mean_linear_expansion_at_300_K_1e-6_per_K": 7.4, "expansion_by_axis_at_300_K_1e-6_per_K": {"a": 3.4, "b": 7.9, "c": 10.9}, "thermal_pressure_by_axis_at_300_K_MPa_per_K": {"a": 4.0, "b": 4.2, "c": 4.8}, "compliances_at_0_K_per_TPa": {"S11": 3.96, "S22": 4.39, "S33": 4.42, "S12": -1.36, "S13": -1.45, "S23": -1.03}, "mean_linear_expansion_by_temperature_1e-6_per_K": {"100 K": 3.1, "200 K": 5.9, "300 K": 7.4, "400 K": 8.2, "500 K": 8.6, "700 K": 9.0, "1000 K": 9.2, "1300 K": 9.3}, "mean_linear_expansion_from_300_to_1000_K_1e-6_per_K": 8.7, "fully_quasi_harmonic_expansion_at_300_K_1e-6_per_K": 7.6, "mean_gruneisen_parameter_at_300_K": 1.51, "mean_frequency_by_third_of_the_modes_cm-1": {"lowest": 151, "middle": 356, "highest": 550}, "gruneisen_parameter_by_third_of_the_modes": {"lowest": 1.7, "middle": 1.2, "highest": 1.5}, "part_of_mean_expansion_by_third_of_the_modes_1e-6_per_K": {"lowest": 3.5, "middle": 2.1, "highest": 1.9}, "thermal_pressure_at_300_K_MPa_per_K": 4.4, "zero_point_swelling_percent_of_volume": 0.69, "volume_at_300_K_Å3_per_atom": 11.06, "density_at_300_K_g_per_cm3": 8.22, "static_bulk_modulus_GPa": 202, "bulk_modulus_at_0_K_GPa": 197, "bulk_modulus_at_300_K_GPa": 194, "heat_capacity_at_constant_pressure_at_300_K_J_per_K_mol_atoms": 19.4, "specific_heat_at_300_K_J_per_g_K": 0.355, "calculated_wavevectors": [{"at": "q = (0, 1/2, 0)", "percent_of_zone": 25.0, "modes_as_cm-1_and_gruneisen_parameter": [[65, 1.5], [65, 1.5], [76, 1.2], [76, 1.2], [89, 3.0], [89, 3.0], [104, 2.2], [104, 2.2], [124, 1.5], [124, 1.5], [140, 1.6], [140, 1.6], [171, 2.07], [171, 2.07], [196, 1.81], [196, 1.81], [237, 1.62], [237, 1.62], [273, 1.76], [273, 1.76], [276, 0.98], [276, 0.98], [283, 1.43], [283, 1.43], [322, 1.07], [322, 1.07], [335, 1.12], [335, 1.12], [351, 0.98], [351, 0.98], [353, 0.92], [353, 0.92], [399, 1.4], [399, 1.4], [403, 1.26], [403, 1.26], [418, 1.57], [418, 1.57], [459, 1.18], [459, 1.18], [479, 1.61], [479, 1.61], [497, 1.2], [497, 1.2], [516, 2.29], [516, 2.29], [518, 1.89], [518, 1.89], [538, 1.23], [538, 1.23], [540, 1.59], [540, 1.59], [552, 1.29], [552, 1.29], [554, 1.07], [554, 1.07], [646, 1.21], [646, 1.21], [657, 1.57], [657, 1.57]]}, {"at": "q = (1/2, 1/2, 0)", "percent_of_zone": 25.0, "modes_as_cm-1_and_gruneisen_parameter": [[72, 2.9], [72, 2.9], [72, 2.9], [72, 2.9], [100, 1.7], [100, 1.7], [100, 1.7], [100, 1.7], [132, 1.3], [132, 1.3], [132, 1.3], [132, 1.3], [211, 2.07], [211, 2.07], [211, 2.07], [211, 2.07], [254, 1.55], [254, 1.55], [254, 1.55], [254, 1.55], [272, 1.45], [272, 1.45], [272, 1.45], [272, 1.45], [302, 0.78], [302, 0.78], [302, 0.78], [302, 0.78], [360, 0.9], [360, 0.9], [360, 0.9], [360, 0.9], [389, 1.41], [389, 1.41], [389, 1.41], [389, 1.41], [450, 1.19], [450, 1.19], [450, 1.19], [450, 1.19], [475, 1.44], [475, 1.44], [475, 1.44], [475, 1.44], [521, 2.0], [521, 2.0], [521, 2.0], [521, 2.0], [537, 1.7], [537, 1.7], [537, 1.7], [537, 1.7], [565, 1.06], [565, 1.06], [565, 1.06], [565, 1.06], [653, 1.35], [653, 1.35], [653, 1.35], [653, 1.35]]}, {"at": "q = (0, 1/2, 1/2)", "percent_of_zone": 25.0, "modes_as_cm-1_and_gruneisen_parameter": [[83, 2.6], [83, 2.6], [87, 1.6], [87, 1.6], [98, 2.5], [98, 2.5], [101, 1.1], [101, 1.1], [113, 1.2], [113, 1.2], [120, 1.2], [120, 1.2], [214, 2.47], [214, 2.47], [218, 2.06], [218, 2.06], [239, 1.52], [239, 1.52], [250, 1.14], [250, 1.14], [266, 1.63], [266, 1.63], [269, 1.44], [269, 1.44], [291, 0.78], [291, 0.78], [333, 0.67], [333, 0.67], [354, 1.01], [354, 1.01], [354, 1.39], [354, 1.39], [397, 1.33], [397, 1.33], [398, 1.22], [398, 1.22], [428, 1.34], [428, 1.34], [445, 1.46], [445, 1.46], [483, 1.25], [483, 1.25], [489, 1.34], [489, 1.34], [501, 2.23], [501, 2.23], [519, 1.89], [519, 1.89], [530, 1.72], [530, 1.72], [537, 1.93], [537, 1.93], [557, 1.04], [557, 1.04], [585, 1.13], [585, 1.13], [654, 1.23], [654, 1.23], [662, 1.22], [662, 1.22]]}, {"at": "q = (1/2, 1/2, 1/2)", "percent_of_zone": 25.0, "modes_as_cm-1_and_gruneisen_parameter": [[86, 1.8], [86, 1.8], [86, 1.8], [86, 1.8], [93, 1.9], [93, 1.9], [93, 1.9], [93, 1.9], [131, 1.1], [131, 1.1], [131, 1.1], [131, 1.1], [223, 1.24], [223, 1.24], [223, 1.24], [223, 1.24], [234, 1.29], [234, 1.29], [234, 1.29], [234, 1.29], [258, 1.43], [258, 1.43], [258, 1.43], [258, 1.43], [301, 1.46], [301, 1.46], [301, 1.46], [301, 1.46], [373, 1.11], [373, 1.11], [373, 1.11], [373, 1.11], [404, 1.22], [404, 1.22], [404, 1.22], [404, 1.22], [435, 1.46], [435, 1.46], [435, 1.46], [435, 1.46], [472, 1.58], [472, 1.58], [472, 1.58], [472, 1.58], [514, 2.07], [514, 2.07], [514, 2.07], [514, 2.07], [540, 1.69], [540, 1.69], [540, 1.69], [540, 1.69], [571, 0.93], [571, 0.93], [571, 0.93], [571, 0.93], [646, 1.3], [646, 1.3], [646, 1.3], [646, 1.3]]}]}, "measured": ["Measured: heat capacity 99.6 J/(mol K) (298 K).", "Measured: heat capacity 99.6 J/(mol K), or 19.9 J/(K·mol of atoms) (298 K)."], "structure": {"cell": {"a": 5.634, "b": 7.479, "c": 5.195}, "sites": [["Lu", "4c", 0.0737, 0.25, 0.4784], ["V", "4a", 0, 0, 0], ["O", "4c", 0.4494, 0.25, 0.6252], ["O", "8d", 0.1864, 0.5617, 0.6912]], "relaxed_in": "r²SCAN+U (U = 1 eV on V)", "starting_structure": "a calculated one from the Materials Project"}, "ground_state": {"method": "r²SCAN+U", "program": "dft", "energy_above_hull_meV_per_atom": 0, "magnetic_order": "ferromagnetic"}, "notes_on_the_results": {"notes": ["As a check, a set that samples the zone more coarsely (one special wavevector, in a supercell of 40 atoms) gives a mean coefficient of 7.6 × 10⁻⁶/K and a mean Grüneisen parameter of 1.55, both at 300 K. Along an axis the two sets' coefficients differ by up to 1.5 × 10⁻⁶/K. Both sets were chosen by the learned potential PET-OMat, which gives 9.8 × 10⁻⁶/K for the mean coefficient at 300 K, on a structure that the potential relaxed and DFT didn't.", "In the coarser set of wavevectors, the Grüneisen parameters of the groups of modes differ by up to 0.06, and their mean frequencies by up to 1%.", "No mode at these wavevectors has a negative Grüneisen parameter.", "In DFT the crystal has no imaginary mode at the wavevectors that were calculated for these numbers, near the volume that zero-point motion gives it. It is stable throughout the zone in the learned potential PET-OMat, on a structure that the potential relaxed and DFT didn't.", "A separate calculation of its harmonic spectrum, by frozen waves, found no imaginary mode at its own wavevectors."]}, "run_times": {"this_property": ["The learned potential PET-OMat, relaxation, and quasi-harmonic phonons in supercells (20-atom unit cell): 3.9 min on 4 vCPUs (Intel Xeon).", "r²SCAN+U single point, 30 runs (20 atoms, 96 k-points, spin-polarised): 50 to 65 s each on 4 vCPUs (AMD EPYC), summing to 29 min.", "r²SCAN+U single point, 246 runs (40 atoms, spin-polarised): from 1.7 min (48 k-points) to 5.3 min (4×4×4 k-mesh) on 16 vCPUs, summing to 12 h.", "Together these used 188 vCPU-hours."]}}